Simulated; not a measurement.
{"formula": "MoTe2", "space_group": "R3m", "property": "Bader charges", "method": {"name": "r²SCAN+rVV10, with Bader's analysis of the density", "program": "our DFT code", "known_error": "In our tests on over 100 crystals, our DFT code's and VASP's mean charges of an element differed by 0.01 e in the median, and by about 0.3 e at most, in perchlorates, where our DFT code's match a calculation with all the electrons."}, "notes": ["A Bader charge is not an oxidation state: in a salt it's usually smaller, and in an alloy it also counts how the atoms share the space.", "Our own script averages the atoms' charges, and gives any maximum of the density on a bond between two like atoms of a non-metal or metalloid to those atoms.", "The values leave out spin–orbit coupling.", "The remaining notes are on the crystal's structure and ground state.", "Without spin–orbit coupling, a narrow gap in r²SCAN+rVV10 of a compound of Sb, Te, Hg or Tl can be too wide as well as too narrow."], "values": {"mean_charges_e": {"Mo": 0.68, "Te": -0.34}, "mean_basin_volumes_Å3": {"Mo": 16.1, "Te": 30.7}}, "structure": {"cell": {"a": 3.546, "c": 21.336}, "sites": [["Mo", "3a", 0, 0, 0], ["Te", "3a", 0, 0, 0.2494], ["Te", "3a", 0, 0, 0.4174]], "relaxed_in": "r²SCAN+rVV10", "starting_structure": "a calculated one from the Alexandria database"}, "ground_state": {"method": "r²SCAN+rVV10", "program": "our DFT code", "energy_above_hull_meV_per_atom": 0, "magnetic_order": "none"}, "run_times": {"this_property": ["Our DFT code, r²SCAN+rVV10 single point with Bader charges (3 atoms, 578 k-points): 9 s on 4 vCPUs (AMD EPYC)."]}}